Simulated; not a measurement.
{"formula": "CaSb2F8", "space_group": "C2/m", "property": "pair of antisites", "of": {"defect": "Ca and Sb on each other's sites", "charge": 0}, "method": {"name": "r²SCAN+rVV10 supercell, relaxed in a fixed cell", "program": "dft", "known_error": "It wasn't checked against measurement; in our tests larger cells changed it by up to 0.52 eV, and may change it by more where the two atoms aren't neighbours or leave their sites."}, "notes": ["Two nearby atoms of unlike elements, from among Ca and Sb, were exchanged in a supercell of 88 atoms that repeats every 11.9 Å, and all atoms were relaxed in the fixed cell.", "Only the neutral defect was calculated, though in a crystal with a gap a charged one may cost less.", "The values leave out spin–orbit coupling.", "The remaining notes are on the crystal's structure and ground state.", "The gap of a halide in r²SCAN+rVV10 is typically 25 to 35% too narrow, by our tests."], "structure": {"cell": {"a": 9.615, "b": 7.192, "c": 5.158, "beta": 106.9}, "sites": [["Ca", "2a", 0, 0, 0], ["Sb", "4i", 0.3389, 0, 0.6805], ["F", "4i", 0.1377, 0, 0.7041], ["F", "4i", 0.3891, 0, 0.0806], ["F", "8j", 0.1554, 0.2121, 0.2395]], "relaxed_in": "r²SCAN+rVV10", "starting_structure": "a calculated one from the Alexandria database"}, "values": {"energy_to_exchange_two_nearby_atoms_eV": 1.05}, "ground_state": {"method": "r²SCAN+rVV10", "program": "dft", "energy_above_hull_meV_per_atom": 23, "magnetic_order": "none"}, "notes_on_the_results": {"notes": ["The cheapest pair is Ca–Sb (4.06 Å), whose exchange takes 1.05 eV.", "The mean distance to the atoms that were nearest to each site goes from 2.26 to 2.25 Å with Sb on Ca's site (6 F, which end at 1.95 to 2.87 Å) and from 2.04 to 2.25 Å with Ca on Sb's site (4 F). Those atoms are each site's nearest before the swap, and needn't be so afterwards. The distances that shorten by 0.4 Å or more, to under 3.6 Å, are 1 Ca–F from 3.49 to 2.70 Å, 2 F–F from 3.29 to 2.64 Å, 2 F–F from 3.12 to 2.66 Å and 2 F–F from 3.79 to 3.39 Å. One F atom moves by 0.9 Å.", "The crystal's gap in r²SCAN+rVV10 is 4.97 eV, and the swap leaves 2.0 electrons in it, about 0.3 eV above the valence band.", "A learned potential (PET-OMat) gave DFT its first guesses, and found no other low minimum by pushing the atoms around this pair, leaving aside any in which it goes back. Also relaxed: Ca–Sb (4.07 Å), 0.19 eV higher; Ca–Sb (4.04 Å), 0.62 eV higher."]}, "run_times": {"this_property": ["The learned potential PET-OMat, relaxations of a supercell with an antisite pair (88 atoms, 3 defect positions): 2.5 min on 16 vCPUs (AMD EPYC).", "r²SCAN+rVV10 relaxation in a fixed cell, 4 runs (88 atoms, 4 k-points): from 26 s (8 steps) to 33 s (7 steps) on 16 vCPUs (AMD EPYC), summing to 1.9 min.", "r²SCAN+rVV10 single point, 8 runs: from 8 s (11 atoms, 128 k-points) to 35 s (88 atoms, 16 k-points) on 16 vCPUs (AMD EPYC), summing to 3.5 min.", "r²SCAN+rVV10 single point (11 atoms, 32 k-points): 8 s on 4 vCPUs (AMD EPYC).", "Together these used 2.1 vCPU-hours.", "Its runs, timed or not, include those on the perfect crystal."]}}